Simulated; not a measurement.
{"formula": "SbP3O9", "space_group": "C222_1", "property": "electronic permittivity and Born charges", "method": {"name": "HSE06 perturbation theory, with the ions held, on the structure from r²SCAN", "program": "dft", "known_error": "In our tests of HSE06 on 19 crystals without moments, the electronic permittivity was typically 2% from the measured one, and at worst 35% too low."}, "notes": ["The indices and the reflectance, at normal incidence, hold well below the gap and above the vibrations, and the polarisability is by Clausius and Mossotti's relation. A single permittivity is a mean over directions, and the single index and the reflectance follow from the mean electronic permittivity. The principal indices are listed lowest first, and the birefringence is their spread.", "Tensors have x along a and y in the plane of a and b, and a Born tensor is that of the atom at its site's listed position, with a row for each direction of the field. An element's sites are numbered in the structure's order.", "The structure's stability wasn't tested in HSE06.", "The values leave out spin–orbit coupling.", "The remaining notes are on the crystal's structure and ground state.", "The gap in r²SCAN is typically 20 to 30% too narrow, by our tests.", "With spin–orbit coupling a gap in r²SCAN is usually too narrow, so it needn't be nearer the real one than the gap without."], "caution": "Some of these results are doubtful; see the notes after them.", "structure": {"cell": {"a": 8.684, "b": 11.261, "c": 7.062}, "sites": [["Sb", "4a", 0.1589, 0, 0], ["P", "4a", 0.7316, 0, 0], ["P", "8c", 0.0174, 0.325, 0.4577], ["O", "4b", 0, 0.3778, 0.25], ["O", "8c", 0.0056, 0.1964, 0.0303], ["O", "8c", 0.119, 0.3942, 0.94], ["O", "8c", 0.1674, 0.3747, 0.5334], ["O", "8c", 0.1819, 0.0279, 0.6777]], "relaxed_in": "r²SCAN", "starting_structure": "a guess, made by putting other elements into another crystal's structure, and relaxing or resizing it with learned potentials"}, "values": {"electronic_permittivity": 2.91, "refractive_index": 1.7, "principal_refractive_indices": [1.69, 1.711, 1.714], "birefringence": 0.024, "reflectance_below_the_gap": 0.068, "electronic_polarisability_Å3_per_formula_unit": 16.0, "electronic_permittivity_tensor": [[2.86, 0, 0], [0, 2.93, 0], [0, 0, 2.94]], "born_charges_e": [{"site": "Sb", "mean": 4.88, "tensor": [[4.74, 0, 0], [0, 4.8, 0.19], [0, -0.32, 5.1]]}, {"site": "P1", "mean": 3.86, "tensor": [[4.04, 0, 0], [0, 3.41, 0.27], [0, -0.96, 4.13]]}, {"site": "P2", "mean": 3.75, "tensor": [[3.74, 0.16, 0.18], [0.15, 3.95, 0.63], [0.2, -0.31, 3.56]]}, {"site": "O1", "mean": -1.76, "tensor": [[-0.92, 0, -0.1], [0, -1.25, 0], [-0.22, 0, -3.12]]}, {"site": "O2", "mean": -1.64, "tensor": [[-1.27, 0.64, 0.01], [0.56, -2.72, -0.06], [0.04, -0.25, -0.92]]}, {"site": "O3", "mean": -1.73, "tensor": [[-2.1, -1.02, 0.17], [-0.99, -1.9, 0.12], [0.22, 0.25, -1.18]]}, {"site": "O4", "mean": -1.92, "tensor": [[-2.82, -1.18, -0.33], [-1.39, -1.93, -0.21], [-0.35, -0.16, -1.02]]}, {"site": "O5", "mean": -1.95, "tensor": [[-1.49, 0.04, 0.49], [0.02, -0.87, 0.02], [0.69, -0.2, -3.5]]}]}, "ground_state": {"method": "r²SCAN", "program": "dft", "energy_above_hull_meV_per_atom": 9, "magnetic_order": "none"}, "notes_on_the_results": {"notes": ["Those differ slightly, which adds to the error of any difference between the runs, and can by itself fail a check.", "The field's k-mesh was a little too coarse. So HSE06's response is corrected by two thirds of the change that r²SCAN shows from that mesh to a converged one, since HSE06's electronic permittivity changed by about that share in our tests. Uncorrected, the mean electronic permittivity is 2.89.", "The remaining notes are on the crystal's structure and ground state.", "An estimate puts this formula's other structure higher. It rests on a stored DFT result in the DFT code's r²SCAN+rVV10, shifted by a fit to the scale of the DFT code's r²SCAN. Only the shift depends on a structure that a learned potential relaxed."]}, "run_times": {"this_property": ["HSE06 single point (26 atoms, 8 k-points): 28 s on 16 vCPUs (Intel Xeon).", "HSE06 DFPT permittivity and Born charges with their ground state (26 atoms, 8 k-points): 6.4 min on 16 vCPUs (Intel Xeon).", "r²SCAN DFPT permittivity and Born charges with their ground state (26 atoms, 8 k-points): 62 s on 16 vCPUs (Intel Xeon).", "r²SCAN DFPT permittivity and Born charges with their ground state (26 atoms, 32 k-points, further k-points of its own for the field's response): 28 s on 16 vCPUs (Intel Xeon).", "Together these used 2.2 vCPU-hours."]}}